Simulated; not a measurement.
{"step": "NH3* + Br* → NH2* + HBr*", "face": "Mo(110)", "about": "Part of a network of reactions for the thermal atomic layer deposition of Mo on itself. The slab was cut from the crystal at rev-vdW-DF2's lattice (a = 3.149 Å), and is 6.7 Å thick, with its lowest 50% of atoms held. In rev-vdW-DF2's tests of this slab with Cl, CO and an adatom, a finer k-mesh than the energies' moved an energy of adsorption by up to 0.03 eV (1.5%), a wider cell (where the site was the same) by 0.02 eV (0.8%), and more held layers by 0.02 eV (0.9%), where the percentages are of those energies' mean size. ", "method": "Plane-wave PAW DFT in our DFT code. rev-vdW-DF2 made the structures and vibrations, from starts that learned potentials proposed, and r²SCAN+rVV10, optB88-vdW and RPBE are single points on those structures. optB88-vdW is close kin to rev-vdW-DF2, so their agreement shows little, and RPBE has no dispersion, so it binds large fragments too weakly. A star marks what is adsorbed. Each fragment is alone in its cell on a clean face, where a film that grows is crowded and rough. Energies are electronic, with no zero-point energy unless they say so. The slab is Mo64, with its lowest 32 atoms held, in a cell of 1.12 nm² by 22.5 Å, with a dipole correction. Its k-mesh is 2×2 shifted for structures and 3×3 for energies, which are extrapolated from a Gaussian smearing of 0.2 eV. Each energy had a search for lower electronic states. rev-vdW-DF2's also tested for a magnet, and the other methods have spin only where it found one. Reactants and products are each at their lowest found, and apart, from runs that aren't among those timed here.", "search": "The learned potential PET-MAD began 36 scans and 80 guesses with the bonds half made, and refined the lowest.", "known_errors": ["Against 9 binding energies of H, O and small molecules on Ru, Rh and Ir, derived from measurements, the mean absolute error was 0.33 eV (29% of the mean size) in rev-vdW-DF2, 0.49 (43%) in r²SCAN+rVV10, 0.33 (29%) in optB88-vdW and 0.29 (25%) in RPBE. In rev-vdW-DF2, all of them were too strong. RPBE's error is mostly that of NH₃ and two alkanes, which it binds too weakly or not at all. In rev-vdW-DF2, 7 differences between them of over 0.2 eV (0.61 on average) were 25% off, and 100% had the right sign. So rev-vdW-DF2 missed our pass mark (0.2 eV and 25%, with differences under 50% off and 85% right in sign). Trends between faces are barely tested. No measured case had a halogen, a precursor or a large ligand, or was on Mo or a compound.", "A random 162 steps were searched again on PET-MAD alone, about three times as hard and from another seed. In rev-vdW-DF2 its top was over 0.1 eV lower (about 14% of a typical barrier) in 24, and that much higher in 11. Only 10 of the lower ones were converged saddles that lead to the products, and those were at most 0.5 eV lower.", "As a test of the program alone, VASP made r²SCAN+rVV10 single points on the same structures for 1099 steps of smaller fragments without spin. Its barriers differed from our DFT code's by a mean 0.004 eV (0.6% of their mean size), and by at most 0.03."], "outcome": "Its barrier is unknown, which doesn't show that the step is slow. The search with the potential found no path from these reactants to these products.", "reaction_energy_eV": {"rev-vdW-DF2": 1.73, "r²SCAN+rVV10": 1.87, "optB88-vdW": 1.74, "RPBE": 1.83, "range": "0.14 eV, 8% of their mean size (0.14 eV without RPBE)", "signs": "agree"}, "run_times": ["a search for a fragment's poses with the learned potential PET-MAD (68 atoms): 48 s on 16 vCPUs (AMD EPYC).", "a search for a step's saddles with the learned potential PET-MAD (69 atoms): 823 s on 16 vCPUs (AMD EPYC)."]}